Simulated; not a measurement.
{"formula": "K4Pa3NpN8", "space_group": "R-3m", "property": "magnetic ground state among collinear orders", "method": {"name": "r²SCAN", "program": "dft", "known_error": "On compounds of Ce, Yb and the actinides in our tests, it told rightly whether a magnet has a net moment or is an antiferromagnet in 29 of 41, and gave moments to 30 of 43 that have no magnetic order."}, "notes": ["The moments are spins alone, and a site's is that within a sphere whose radius is about 0.4 of its atom's shortest bond.", "A label such as N2 counts that element's sites, in the structure's order.", "The values with spin–orbit coupling rest on a further run, with no atom moved and the spins started along c. All the others leave it out. A small change in an actinide's spin doesn't show that the coupling matters little.", "Few compounds of Pa have been made, so a missing competing phase is likelier than usual.", "A partly filled 5f shell has several states in r²SCAN, and a calculation can end in one that is up to 0.1 eV per atom above the lowest, with another gap and another ranking of the magnetic orders.", "The moments on neptunium are the spins alone, without the orbital moment, which opposes the spin and is usually as large or larger. The real moments on neptunium, and their order, may be quite different, or they may vanish.", "r²SCAN puts the filled 5f levels of neptunium too high and the empty ones too low, so the real gap may be much wider than r²SCAN's.", "With spin–orbit coupling a gap in r²SCAN is usually too narrow, so it needn't be nearer the real one than the gap without."], "caution": "Some of these results are doubtful; see the notes after them.", "values": {"magnetic_order": "ferromagnetic", "kind_of_order_is_decided_in_this_method": false, "net_moment_μB_per_formula_unit": 2.0, "magnetisation_T": 0.082, "site_moments_μB": {"Np": 1.95, "N2": [-0.02, -0.07]}, "with_spin_orbit": {"sizes_of_spin_moments_μB": {"Np": 1.76}, "net_spin_moment_μB_per_formula_unit": 1.85}, "without_it_on_the_same_k_points": {"sizes_of_spin_moments_μB": {"Np": 1.95}, "net_spin_moment_μB_per_formula_unit": 2.0}, "list_of_orders_from_another_structure_or_filling": [{"order": "spins opposed in 2/3 of the Np–Np pairs at 7.16 Å and 1/3 at 7.60 Å", "energy_meV_per_magnetic_atom": -221}, {"order": "spins opposed in 2/3 of the Np–Np pairs at 7.16 Å and 2/3 at 7.60 Å", "energy_meV_per_magnetic_atom": -179}, {"order": "spins opposed in none of the Np–Np pairs at 7.16 Å and all at 7.60 Å", "energy_meV_per_magnetic_atom": 0.0}, {"order": "parallel spins", "energy_meV_per_magnetic_atom": 0}]}, "structure": {"cell": {"a": 7.167, "c": 19.125}, "sites": [["K", "3a", 0, 0, 0], ["K", "9e", 0.5, 0, 0], ["Pa", "9d", 0.5, 0, 0.5], ["Np", "3b", 0, 0, 0.5], ["N", "6c", 0, 0, 0.2205], ["N", "18h", 0.1653, 0.8347, 0.5535]], "relaxed_in": "r²SCAN", "starting_structure": "a calculated one from the Alexandria database"}, "ground_state": {"method": "r²SCAN", "program": "dft", "energy_above_hull_meV_per_atom": 21}, "notes_on_the_results": {"notes": ["By their coarse meshes of k-points, the list's energies can be several meV off.", "The magnetic order is undecided, since an order that lay near or below parallel spins in rougher runs has no final run on this structure. The values are for the lowest that has one.", "This is the lowest state found from seven collinear starts. The list's distances and energies, per Np, are from rougher runs with fewer k-points, on the structure to which parallel spins first relaxed. With the two compared states relaxed and with the full k-points, the best other state (spins opposed in 2/3 of the pairs at 7.16 Å and 2/3 at 7.60 Å) lies 1.2 meV per Np higher. The list leaves out the state without moments, which lies at +571. In the list, the states at 0.0 and 0 are metals.", "Parallel spins gain 228 meV per Np on leaving the crystal's symmetry, under which the electrons share a degenerate level's orbitals equally. That comes from filling some of those orbitals rather than others, together with the distortion, and mostly from the filling if the atoms hardly move.", "Spin–orbit coupling, which the search of orders leaves out, splits an f shell's levels by itself, so the real crystal may gain nothing by distorting.", "A distortion to a lower symmetry strains the crystal by up to 0.9% and shifts atoms by up to 0.08 Å, which is averaged out in the structure that is given. Before that averaging, Np has 6 N (4 at 2.24 and 2 at 2.39 Å).", "Another order, which lay level with parallel spins in the rougher runs, has no final run on this state's structure. So their lead may be smaller.", "The list is from before parallel spins gained 228 meV per Np, so its differences hold much of that gain, and aren't couplings of the spins."]}}